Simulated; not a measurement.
{"formula": "CuGaTeSe", "space_group": "I2_12_12_1", "property": "phonon spectrum", "method": {"name": "harmonic phonons by finite displacements in r²SCAN+rVV10", "program": "The DFT code for the forces and phonopy 4.13 for the interpolation, with our own scripts for the force constants and sums", "known_error": "In our tests of r²SCAN on insulators without moments, the highest optical frequency at Γ, without any longitudinal shift, was typically 1.3% from the measured one (91 crystals) and the entropy at 298 K 1.2% (62), with nine in ten within about 6 and 4%, but one soft polar mode was 30% too low."}, "notes": ["The force constants are from frozen waves at 5 distinct wavevectors, on a superlattice that is at least 11 Å across.", "The LO–TO splitting is from Born charges and ε∞ found by perturbation theory with r²SCAN.", "The optical frequencies at Γ are without the shift of the longitudinal modes.", "The sums over the modes are given whether or not the crystal survives to each temperature, and leave out anharmonicity and thermal expansion.", "An instability between the calculated wavevectors could be missed, as could a weak one to a uniform strain.", "The Debye temperature is that of a Debye spectrum with the same mean frequency, and can lie far from the usual one, which rests on the sound waves.", "The dispersion's lines are in the reciprocal axes of the conventional cell, and run from Γ up to the wave that doubles the primitive cell. A point with * is interpolated, which is least sure for the lowest branches, and can make a real mode imaginary. At ζ = 0 the longitudinal modes have their shift for that direction.", "Wavevectors q are in the reciprocal axes of the conventional cell.", "The values leave out spin–orbit coupling.", "The remaining notes are on the crystal's structure and ground state.", "r²SCAN+rVV10 puts Cu's and Ag's filled d levels too high, so such a compound's gap is typically 0.6 to 1.1 eV too narrow, and can close.", "With spin–orbit coupling a gap in r²SCAN+rVV10 is usually too narrow, so it needn't be nearer the real one than the gap without."], "structure": {"cell": {"a": 5.789, "b": 5.816, "c": 11.484}, "sites": [["Cu", "4c", 0, 0.25, 0.1121], ["Ga", "4c", 0, 0.25, 0.6184], ["Te", "4a", 0.7656, 0, 0.25], ["Se", "4b", 0.25, 0.0001, 0]], "relaxed_in": "r²SCAN+rVV10", "starting_structure": "a calculated one from the Materials Project"}, "values": {"has_imaginary_modes": false, "highest_frequency_cm-1": 241, "optical_frequencies_at_gamma_cm-1": [58, 61, 78, 81, 86, 88, 150, 153, 156, 159, 171, 171, 177, 187, 187, 216, 218, 221, 224, 225, 227], "highest_longitudinal_frequency_at_gamma_cm-1": 240, "frequencies_at_zone_boundary_cm-1": {"q = (1/2, 1/2, 0)": [44, 46, 49, 51, 53, 60, 80, 81, 126, 133, 144, 150, 170, 172, 176, 179, 187, 187, 217, 220, 223, 227, 230, 231], "q = (0, 0, 1)": [48, 52, 56, 60, 61, 65, 65, 71, 101, 113, 153, 159, 172, 173, 176, 180, 186, 186, 211, 220, 225, 232, 237, 237], "q = (0, 1/2, 1/2)": [52, 53, 63, 65, 66, 75, 85, 87, 110, 113, 139, 149, 163, 170, 177, 179, 180, 193, 215, 216, 221, 229, 229, 241], "q = (1/2, 0, 1/2)": [53, 53, 62, 66, 69, 72, 87, 87, 111, 112, 143, 146, 165, 168, 172, 179, 189, 189, 213, 218, 221, 231, 232, 237]}, "dispersion_cm-1": {"(ζ, 0, 0)": {"ζ = 0": [0, 0, 0, 58, 61, 78, 81, 86, 88, 150, 153, 156, 159, 171, 171, 177, 187, 190, 216, 219, 221, 225, 227, 240], "ζ = 1/4*": [33, 39, 53, 61, 65, 71, 80, 83, 90, 138, 147, 161, 164, 166, 169, 179, 187, 190, 215, 218, 221, 225, 230, 239], "ζ = 1/2*": [53, 57, 58, 60, 74, 81, 83, 84, 105, 120, 134, 157, 159, 168, 174, 180, 188, 190, 212, 218, 220, 231, 232, 238], "ζ = 3/4*": [53, 56, 59, 63, 67, 70, 72, 77, 104, 118, 140, 158, 165, 171, 178, 179, 186, 190, 213, 218, 227, 229, 235, 236], "ζ = 1": [48, 52, 56, 60, 61, 65, 65, 71, 101, 113, 153, 159, 172, 173, 176, 180, 186, 186, 211, 220, 225, 232, 237, 237]}, "(0, ζ, 0)": {"ζ = 0": [0, 0, 0, 58, 61, 78, 81, 86, 88, 150, 153, 156, 159, 171, 171, 178, 187, 187, 218, 218, 221, 224, 227, 238], "ζ = 1/4*": [30, 36, 52, 62, 65, 73, 79, 86, 88, 140, 146, 159, 165, 165, 173, 178, 182, 191, 217, 218, 222, 225, 228, 239], "ζ = 1/2*": [53, 55, 57, 59, 76, 80, 82, 82, 103, 124, 133, 155, 158, 172, 176, 179, 180, 192, 216, 217, 223, 227, 230, 240], "ζ = 3/4*": [53, 56, 58, 64, 66, 68, 74, 74, 107, 119, 141, 154, 164, 176, 177, 181, 181, 191, 216, 219, 222, 231, 232, 239], "ζ = 1": [48, 52, 56, 60, 61, 65, 65, 71, 101, 113, 153, 159, 172, 173, 176, 180, 186, 186, 211, 220, 225, 232, 237, 237]}, "(0, 0, ζ)": {"ζ = 0": [0, 0, 0, 58, 61, 79, 81, 86, 88, 150, 153, 156, 159, 171, 172, 177, 187, 190, 216, 218, 224, 225, 227, 238], "ζ = 1/4*": [12, 20, 28, 57, 62, 77, 79, 84, 85, 151, 154, 156, 161, 164, 177, 178, 187, 190, 214, 219, 226, 226, 227, 238], "ζ = 1/2*": [29, 34, 55, 56, 63, 73, 73, 77, 79, 145, 152, 156, 165, 166, 177, 181, 187, 190, 212, 219, 226, 229, 231, 238], "ζ = 3/4*": [43, 45, 55, 60, 66, 67, 69, 73, 83, 128, 153, 158, 169, 171, 177, 181, 186, 188, 212, 220, 226, 231, 235, 237], "ζ = 1": [48, 52, 56, 60, 61, 65, 65, 71, 101, 113, 153, 159, 172, 173, 176, 180, 186, 186, 211, 220, 225, 232, 237, 237]}}, "density_of_states": {"bin_width_cm-1": 20, "percent_of_modes": [0, 1, 12, 15, 6, 2, 5, 8, 16, 9, 8, 17, 0]}, "mean_frequency_cm-1": 144, "mean_frequency_by_element_cm-1": {"Cu": 125, "Ga": 168, "Te": 125, "Se": 157}, "debye_temperature_of_the_mean_frequency_K": 276, "widest_gap_cm-1": 18, "branch_groups": [{"branches": 18, "range_cm-1": [0, 193], "kinetic_energy_percent": {"Cu": 33, "Te": 28, "Se": 24, "Ga": 14}}, {"branches": 6, "range_cm-1": [211, 241], "kinetic_energy_percent": {"Ga": 57, "Se": 27, "Te": 15}}], "zero_point_energy_meV_per_atom": 26.7, "vibrational_free_energy_meV_per_atom": {"50 K": 26, "100 K": 21, "200 K": -3, "298 K": -37, "600 K": -185, "1000 K": -442}, "vibrational_entropy_J_per_K_mol_atoms": {"50 K": 5.5, "100 K": 14.7, "200 K": 28.8, "298 K": 38.0, "600 K": 55.1, "1000 K": 67.7}, "isochoric_heat_capacity_J_per_K_mol_atoms": {"50 K": 9.2, "100 K": 17.3, "200 K": 22.5, "298 K": 23.8, "600 K": 24.6, "1000 K": 24.8}, "isochoric_specific_heat_at_298_K_J_per_g_K": 0.28, "mean_on_site_force_constant_N_per_m": {"Cu": 68, "Ga": 137, "Te": 148, "Se": 133}, "rms_displacement_along_one_axis_at_298_K_Å": {"Cu": 0.128, "Ga": 0.105, "Te": 0.099, "Se": 0.1}, "rms_displacement_along_one_axis_at_0_K_Å": {"Cu": 0.052, "Ga": 0.045, "Te": 0.038, "Se": 0.042}, "rms_displacement_by_axis_at_298_K_Å": {"Cu": {"a": 0.131, "b": 0.127, "c": 0.125}, "Ga": {"a": 0.105, "b": 0.107, "c": 0.102}, "Te": {"a": 0.098, "b": 0.101, "c": 0.099}, "Se": {"a": 0.1, "b": 0.1, "c": 0.1}}}, "ground_state": {"method": "r²SCAN+rVV10", "program": "dft", "energy_above_hull_meV_per_atom": 24, "magnetic_order": "none"}, "notes_on_the_results": {"notes": ["The zone's boundary is listed only where a wave doubles the cell. The softest mode there has 59% of its kinetic energy on Te, 24% on Cu and 14% on Ga. Cu moves furthest."]}, "run_times": {"this_property": ["r²SCAN+rVV10 single point (8 atoms, 256 k-points): 35 s on 4 vCPUs (AMD EPYC).", "r²SCAN+rVV10 single point, 58 runs: from 14 s (8 atoms, 256 k-points) to 77 s (16 atoms, 128 k-points) on 16 vCPUs (AMD EPYC), summing to 40 min.", "r²SCAN DFPT permittivity and Born charges with their ground state (8 atoms, 200 k-points, further k-points of its own for the field's response): 2.3 min on 16 vCPUs (AMD EPYC).", "phonopy, phonon spectrum and thermal properties from given force constants (8 atoms): 2 s on 4 vCPUs (AMD EPYC).", "phonopy, phonon density of states from given force constants (8 atoms): 2 s on 4 vCPUs (AMD EPYC).", "phonopy, phonon dispersion from given force constants (8 atoms): 1 s on 4 vCPUs (AMD EPYC).", "Together these used 11 vCPU-hours."]}}